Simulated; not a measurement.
{"formula": "Ba4PbBr10", "space_group": "Immm", "property": "band gap", "method": {"name": "HSE06, without phonons or spin–orbit coupling, but for the values that name the coupling", "program": "dft", "known_error": "In our tests on ten halides of Tl or Pb, HSE06 without spin–orbit coupling missed the measured gap by 0.3 eV on average, either way."}, "notes": ["The change that spin–orbit coupling makes to the gap is from HSE06 made self-consistent with it.", "In our tests on five halides of Tl or Pb, HSE06's gap with the coupling was 0.4 to 1.0 eV narrower than the measured one.", "Coordinates of k are in the reciprocal axes of the conventional cell."], "values": {"band_gap_eV": 4.58, "gap_type": "indirect", "valence_top_at": "zone-boundary point k = (0.5, 0, 0.5)", "conduction_bottom_at": "zone-boundary point k = (0, 0.5, 0.5)", "least_direct_gap_eV": 4.7, "least_direct_gap_at": "zone-boundary point k = (0, 0.5, 0.5)", "band_gap_with_spin_orbit_eV": 3.88, "least_direct_gap_with_spin_orbit_eV": 3.92}, "structure": {"cell": {"a": 5.379, "b": 7.602, "c": 26.76}, "sites": [["Ba", "4i", 0, 0, 0.1985], ["Ba", "4i", 0, 0, 0.4024], ["Pb", "2a", 0, 0, 0], ["Br", "4h", 0, 0.2639, 0.5], ["Br", "8l", 0, 0.2457, 0.096], ["Br", "8l", 0, 0.2483, 0.3008]], "relaxed_in": "r²SCAN+rVV10", "starting_structure": "a calculated one, made by putting other elements into a structure from the Materials Project or the Crystallography Open Database and relaxing it with the learned potential PET-OMat"}, "ground_state": {"method": "r²SCAN+rVV10", "program": "dft", "energy_above_hull_meV_per_atom": 32, "band_gap_eV": 3.96, "band_gap_with_spin_orbit_eV": 3.26, "magnetic_order": "none"}, "run_times": {"this_property": ["HSE06 single point with band energies, 2 runs (15 atoms): 24 s (9 k-points, bands at 2 k-points) and 32 s (15 k-points, bands at 7 k-points) on 16 vCPUs (Intel Xeon).", "HSE06+SOC single point with band energies (15 atoms, 9 k-points, bands at 2 k-points): 93 s on 32 vCPUs (Intel Xeon).", "Together these used 65 vCPU-minutes."]}}